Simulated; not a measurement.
{"formula": "TiFeRuSi", "space_group": "F-43m", "property": "doping limits", "method": {"name": "r²SCAN supercells of the charged native defects, at one k-point, corrected for their size, and set against HSE06's band edges", "program": "VASP 6.6.1, with our DFT code for the band edges and the permittivity, and pydefect 0.10.1 for the correction", "known_error": "Where two crystals' limits differed by 0.75 eV or more, the one with the lower value had reached the higher measured carrier density in 26 of 26 p-type pairs, mostly against three oxides, and 36 of 47 n-type ones, and in wide gaps the limits can be too hopeful by 0.7 eV or more."}, "notes": ["A limit is the Fermi level at which the first of these native defects costs nothing, and says nothing of whether a dopant dissolves or is shallow.", "The remaining notes are on the crystal's structure and ground state.", "r²SCAN puts the magnetic metals Cr, Fe and Co too low in energy beside many of their compounds, so one that has been made can seem unstable, most of all where that element is among its competing phases.", "In an intermetallic compound, boride, carbide or silicide of a transition metal, the gap in r²SCAN can be too wide as well as too narrow."], "values": {"host_band_gap_eV": 1.37, "p_type_limit_above_valence_band_eV": -0.52, "n_type_limit_below_conduction_band_eV": 0.75, "growth_for_these_limits": "the best for each doping"}, "structure": {"cell": {"a": 5.821}, "sites": [["Ti", "4a", 0, 0, 0], ["Fe", "4c", 0.25, 0.25, 0.25], ["Ru", "4d", 0.75, 0.75, 0.75], ["Si", "4b", 0.5, 0.5, 0.5]], "relaxed_in": "r²SCAN", "starting_structure": "a calculated one from the Open Quantum Materials Database"}, "ground_state": {"method": "r²SCAN", "program": "our DFT code", "energy_above_hull_meV_per_atom": 39, "magnetic_order": "none"}, "notes_on_the_results": {"notes": ["The limits are from vacancies of Ti, Fe, Ru and Si; interstitial Ti, Fe, Ru and Si; the antisites Ti on Fe, Ti on Ru, Ti on Si, Fe on Ti, Fe on Ru, Fe on Si, Ru on Ti, Ru on Fe, Ru on Si, Si on Ti, Si on Fe and Si on Ru. Net charges are in brackets, with any spin. The elements' usual charges are no guide here, so each is taken with its electrons paired at growing charges of both signs, up to one that is too great for it, and beyond 4 only as far as its ions' full charges lead. Unpaired electrons are tried where one of those states has a level for them. A listed state needn't be the defect's stable one anywhere in the gap, and at a high charge may include carriers that the host traps beside it. High spins are tried on an added Fe atom, but seldom on those around a defect. A defect that rebuilds its bonds in a way that wasn't calculated may cost less, which would make a limit too hopeful. The supercell has 64 atoms, and its images lie 10.1 Å apart. There, at one mean-value k-point, away from Γ, VASP relaxed 251 defect structures with PBEsol, and then, with r²SCAN, each defect's best at each charge that it held. A relaxation stops, often at its first step in the second functional, once it is predicted to gain under 4 meV more in the first or 8 meV in the second, and that gain is counted. One that runs out of steps may have up to 50 meV left. The size correction (after Kumagai and Oba) uses a static permittivity of 52.", "Aligned by the mean electrostatic potential, HSE06's valence-band top lies 0.40 eV below r²SCAN's, and its conduction-band bottom 0.37 eV above r²SCAN's, whose gap is 0.61 eV with the supercell's settings. HSE06 may make the gap of a non-magnetic compound of Fe far too wide, as it does that of pyrite, FeS₂, by over 1 eV, and the limits then too deep. The chemical potentials are bounded by the crystal's competing phases, calculated in our DFT code with r²SCAN at 0 K. Any lower form of its own formula is ignored. These energies put the crystal 39 meV per atom above its competing phases of other formulas, so it is taken as level with them, which narrows the chemical potentials' range or fixes them.", "p-type limit: −0.52 eV, counted from the valence-band top into the gap, and so inside the band. Only with the Fermi level there would Ti on Fe (2+) and Fe on Ti (2+, spin 1) cost nothing. This is with chemical potentials, counted from the elements at 0 K, of −0.71 eV for Ti, −0.16 eV for Fe, −1.04 eV for Ru and −1.08 eV for Si, in equilibrium with solid Fe₂TiSi from the Materials Project, solid Ru₂TiSi from the Materials Project and solid TiFeSi from the Materials Project.", "In that growth, with the Fermi level at the valence-band top, the formation energies, in the order in which the donors would pin it, are 1.04 eV for Ti on Fe (2+), 1.04 eV for Fe on Ti (2+, spin 1), 1.28 eV for Ti on Ru (2+), 1.93 eV for Si on Ru (2+), 1.98 eV for Si on Fe (2+), 4.00 eV for Ru on Si (4+), 1.14 eV for Fe on Ti (+, spin 3/2), 1.29 eV for Ti on Fe (+, spin 1/2), 2.85 eV for Ru on Ti (2+, spin 1), 1.52 eV for Ti on Ru (+, spin 1/2), 3.38 eV for Fe on Si (2+), 3.71 eV for Ru on Si (2+, spin 1), 8.03 eV for interstitial Si (4+), 8.40 eV for interstitial Fe (4+), 4.24 eV for the Ti vacancy (2+), 2.36 eV for Si on Ru (+, spin 1/2), 7.65 eV for interstitial Si (3+, spin 1/2), 7.71 eV for interstitial Fe (3+, spin 3/2), 10.95 eV for interstitial Ru (4+), 11.28 eV for interstitial Ti (4+), 3.21 eV for Ru on Ti (+, spin 1/2), 10.35 eV for interstitial Ti (3+, spin 1/2), 7.28 eV for interstitial Fe (2+, spin 1), 10.92 eV for interstitial Ru (3+, spin 1/2), 3.65 eV for Ru on Si (+, spin 3/2), 3.69 eV for Fe on Si (+, spin 1/2), 7.49 eV for interstitial Si (2+), 8.20 eV for interstitial Ti (2+), 4.32 eV for the Ti vacancy (+, spin 1/2), 10.21 eV for interstitial Ru (2+, spin 1), 7.51 eV for interstitial Fe (+, spin 3/2), 8.52 eV for interstitial Ti (+, spin 1/2) and 10.48 eV for interstitial Ru (+, spin 1/2). Where a defect costs more at a greater charge, by these energies it never takes that charge with the Fermi level in the gap. Ti on Fe (2+) has 4 Ti at 2.61 Å, 4 Si at 2.60 Å and 6 Ru at 2.88 Å, where Fe had 4 Ti at 2.52 Å, 4 Si at 2.52 Å and 6 Ru at 2.91 Å.", "n-type limit: 0.75 eV, counted from the conduction-band bottom into the gap. With the Fermi level there, Fe on Ru (−, spin 1/2) costs nothing. This is with chemical potentials, counted from the elements at 0 K, of −1.34 eV for Ti, −0.16 eV for Fe, −1.04 eV for Ru and −0.45 eV for Si, in equilibrium with solid Fe₂TiSi from the Materials Project, solid Ru₂TiSi from the Materials Project, solid TiFeSi from the Materials Project and solid TiFe₄Si₃ (structure by analogy).", "In that growth, with the Fermi level at the conduction-band bottom, the formation energies, in the order in which the acceptors would pin it, are −0.75 eV for Fe on Ru (−, spin 1/2), −1.46 eV for the Ru vacancy (2−), −1.04 eV for the Fe vacancy (2−), −0.62 eV for the Ti vacancy (4−), −0.03 eV for Fe on Ti (−, spin 5/2), 0.17 eV for the Ti vacancy (3−, spin 1/2), 0.45 eV for Fe on Si (3−, spin 3/2), 0.95 eV for the Si vacancy (4−), 0.66 eV for the Ti vacancy (2−, spin 1), 0.76 eV for Fe on Si (2−, spin 2), 0.99 eV for Ti on Fe (2−, spin 1), 1.13 eV for Ti on Ru (2−, spin 1), 0.59 eV for the Fe vacancy (−, spin 1/2), 2.50 eV for Ru on Si (4−), 2.37 eV for Ru on Si (3−, spin 3/2), 1.17 eV for Fe on Si (−, spin 5/2), 1.34 eV for Ti on Fe (−, spin 3/2), 1.48 eV for the Ti vacancy (−, spin 3/2), 1.51 eV for Ti on Ru (−, spin 3/2), 3.05 eV for Ru on Si (2−, spin 2), 6.48 eV for interstitial Fe (2−, spin 1), 3.87 eV for Ru on Si (−, spin 3/2), 8.32 eV for interstitial Ru (2−), 8.37 eV for interstitial Si (2−), 6.77 eV for interstitial Fe (−, spin 1/2), 8.89 eV for interstitial Ru (−, spin 1/2) and 9.58 eV for interstitial Ti (−, spin 1/2). Where a defect costs more at a greater charge, by these energies it never takes that charge with the Fermi level in the gap. Fe on Ru (−, spin 1/2) has 4 Ti at 2.46 Å, 4 Si at 2.47 Å and 6 Fe at 2.89 to 2.92 Å, where Ru had 4 Ti at 2.52 Å, 4 Si at 2.52 Å and 6 Fe at 2.91 Å.", "The Ti vacancy (4+), the Ti vacancy (3+), the Fe vacancy (2+), the Fe vacancy (+), the Ru vacancy (2+), the Ru vacancy (+), the Si vacancy (2+), the Si vacancy (+), Ti on Fe (4+), Ti on Fe (3+), Ti on Ru (4+), Ti on Ru (3+), Ti on Si (2+), Ti on Si (+), Fe on Ti (4+), Fe on Ti (3+), Fe on Ru (2+), Fe on Ru (+), Fe on Si (4+), Fe on Si (3+), Ru on Ti (4+), Ru on Ti (3+), Ru on Fe (2+), Ru on Fe (+), Ru on Si (6+), Ru on Si (3+), Ru on Si (5+), Si on Ti (2+), Si on Ti (+), Si on Fe (4+), Si on Fe (3+), Si on Ru (4+), Si on Ru (3+) and the Si vacancy (2−) are left out, since each doesn't hold that charge here, and takes electrons from the valence band or from distant atoms. The Fe vacancy (4−), the Fe vacancy (3−), the Ru vacancy (4−), the Ru vacancy (3−), interstitial Ti (2−), interstitial Fe (4−), interstitial Fe (3−), interstitial Ru (4−), interstitial Ru (3−), interstitial Si (4−), interstitial Si (−), interstitial Si (3−), Ti on Fe (4−), Ti on Fe (3−), Ti on Ru (4−), Ti on Ru (3−), Ti on Si (2−), Ti on Si (−), Fe on Ti (2−), Fe on Ru (2−), Fe on Si (4−), Ru on Ti (2−), Ru on Ti (−), Ru on Fe (2−), Ru on Fe (−), Si on Ti (2−), Si on Ti (−), Si on Fe (2−), Si on Fe (−), Si on Ru (2−) and Si on Ru (−) are left out, since each doesn't hold that charge here, and gives electrons to the conduction band or to distant atoms. Whether a defect holds a charge was tested only in PBEsol or r²SCAN, so a state that is left out might be held with the Fermi level between r²SCAN's band edge and HSE06's. The p-type limit lies beyond r²SCAN's own band edge, so such a state could pin the Fermi level sooner. A hole or an electron in a wide orbital that is made of a band's own states is taken to move with that band's edge from r²SCAN to HSE06. The formation energies above include that change, which is 0.79 eV for the Ti vacancy (2+), 0.79 eV for the Ti vacancy (+, spin 1/2), 1.59 eV for interstitial Ti (4+), 0.79 eV for interstitial Ti (3+, spin 1/2), 0.79 eV for interstitial Fe (4+), 0.40 eV for interstitial Fe (3+, spin 3/2), 0.79 eV for interstitial Ru (4+), 0.79 eV for interstitial Ru (3+, spin 1/2), 0.79 eV for interstitial Si (4+), 0.40 eV for interstitial Si (3+, spin 1/2), 1.19 eV for Fe on Si (+, spin 1/2), 0.40 eV for Ru on Si (2+, spin 1), 0.40 eV for the Fe vacancy (−, spin 1/2), 0.37 eV for interstitial Ti (−, spin 1/2), 0.37 eV for interstitial Fe (2−, spin 1) and 0.73 eV for interstitial Si (2−)."]}, "run_times": {"this_property": ["Our DFT code, r²SCAN single point (4 atoms, 6×6×6 k-mesh): 5 s on 4 vCPUs (AMD EPYC).", "Our DFT code, HSE06 single point with band energies (4 atoms, 7×7×7 k-mesh, bands at 2 k-points): 20 s on 16 vCPUs (AMD EPYC).", "Our DFT code, r²SCAN single point with band energies (4 atoms, 7×7×7 k-mesh, bands at 4 k-points): 5 s on 4 vCPUs (AMD EPYC).", "Our DFT code, r²SCAN DFPT Γ-point phonons, permittivity and Born charges with their ground state (4 atoms, 9×9×9 k-mesh, further k-points of its own for the field's response): 31 s on 4 vCPUs (AMD EPYC).", "pydefect, finite-size charge corrections, 343 runs: 1 to 3 s each on 4 vCPUs, summing to 13 min.", "Its runs, timed or not, include those on the perfect crystal, and any on an element, but not those behind its hull of competing phases."]}}